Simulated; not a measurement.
{"formula": "V3Pd6Pt2", "space_group": "P-1", "property": "magnetic ground state among collinear orders", "method": {"name": "r²SCAN", "program": "dft", "known_error": "On metals of V to Ni other than oxides and halides in our tests, it told rightly whether a magnet has a net moment or is an antiferromagnet in 82 of 96, made strong magnets' net moments 14% too large on average, and gave moments to 13 of 22 that have no magnetic order. Its competing phases and elements may have used any of our builds. Put on one zero, their energies agreed within 0.13 meV per atom in nine of ten, but about one magnetic run in fifty ended in another state."}, "notes": ["The moments are spins alone, and a site's is that within a sphere whose radius is about 0.4 of its atom's shortest bond.", "A label such as V1 counts that element's sites, in the structure's order.", "The values with spin–orbit coupling rest on a further run, with no atom moved and the spins started along c. All the others leave it out.", "Plain r²SCAN's moments in the antiferromagnetic metals that we tested were about right where the measured ones are large, but 1 to 2 μB too high where those are about 2 μB or less. Plain r²SCAN also gives moments, small or large, to many metals that have no magnetic order."], "caution": "Some of these results are doubtful; see the notes after them.", "structure": {"cell": {"a": 4.753, "b": 6.143, "c": 6.144, "alpha": 107.95, "beta": 97.01, "gamma": 104.82}, "sites": [["V", "1a", 0, 0, 0], ["V", "2i", 0.3755, 0.4644, 0.2618], ["Pd", "2i", 0.0841, 0.3629, 0.8194], ["Pd", "2i", 0.179, 0.7239, 0.6414], ["Pd", "2i", 0.2772, 0.1035, 0.4513], ["Pt", "2i", 0.4631, 0.8157, 0.087]], "relaxed_in": "r²SCAN", "starting_structure": "a calculated one from the Alexandria database"}, "values": {"magnetic_order": "antiferromagnetic", "kind_of_order_is_decided_in_this_method": true, "net_moment_μB_per_formula_unit": 0.0, "site_moments_μB": {"V1": [1.58, -1.58], "V2": [1.5, -1.5], "Pd1": [0.04, -0.04], "Pd3": [0.04, -0.04], "Pt": [0.04, -0.04]}, "with_spin_orbit": {"sizes_of_spin_moments_μB": {"V": 1.51}}, "without_it_on_the_same_k_points": {"sizes_of_spin_moments_μB": {"V": 1.52}}, "list_of_orders": [{"order": "the ground state's order (spins opposed in none of the V2–V2 pairs at 2.82 Å, all of the V1–V2 pairs at 2.83 Å, all of the V2–V2 pairs at 3.66 Å and 2/3 at 4.75 Å)", "energy_meV_per_magnetic_atom": -55}, {"order": "spins opposed in none of the V2–V2 pairs at 2.82 Å, all of the V1–V2 pairs at 2.83 Å, all of the V2–V2 pairs at 3.66 Å and 1/3 at 4.75 Å", "energy_meV_per_magnetic_atom": -51}, {"order": "spins opposed in none of the V2–V2 pairs at 2.82 Å, all of the V1–V2 pairs at 2.83 Å, none of the V2–V2 pairs at 3.66 Å and all at 4.75 Å", "energy_meV_per_magnetic_atom": -35}, {"order": "spins opposed in all of the V2–V2 pairs at 2.82 Å, all of the V1–V2 pairs at 2.83 Å, all of the V2–V2 pairs at 3.66 Å and 1/3 at 4.75 Å", "energy_meV_per_magnetic_atom": -33}, {"order": "parallel spins", "energy_meV_per_magnetic_atom": 0}]}, "ground_state": {"method": "r²SCAN", "program": "dft", "energy_above_hull_meV_per_atom": 72}, "notes_on_the_results": {"notes": ["By their coarse meshes of k-points, the list's energies can be several meV off.", "Spins are opposed in all of the V1–V2 pairs at 2.79 Å and in none of the V2–V2 pairs at 2.87 Å.", "This is the lowest state found from 18 collinear starts. The list's distances and energies, per V, are from rougher runs with fewer k-points, on the structure relaxed from parallel spins. With the two compared states relaxed and with the full k-points, this state lies 60 meV per V below parallel spins. The list leaves out further states, from −32 up."]}}